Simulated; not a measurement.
{"formula": "PbGaNbO5", "space_group": "C2/c", "property": "electric field gradients and quadrupole couplings", "method": {"name": "r²SCAN", "program": "dft", "known_error": "In our tests on 74 crystals, 83 quadrupole couplings of various elements lay typically 10% from the measured ones, and within 25% four times in five, though small ones can be far off."}, "notes": ["The gradients are for atoms at rest. Vzz is the tensor's principal value of largest size. A coupling is the size of eQVzz/h, for the isotope's tabulated quadrupole moment Q (Stone, IAEA, INDC(NDS)-0833, 2021). A site's number counts its element's sites in the structure's order.", "Spin–orbit coupling is left out, which can move the gradients at and beside Pb. In our tests it moved some heavy elements' by next to nothing, and Bi's in Bi₂Se₃ by over half.", "We haven't compared a gradient at Pb with measurement, so the known error doesn't cover it.", "The remaining notes are on the crystal's structure and ground state.", "The gap in r²SCAN is typically 20 to 30% too narrow, by our tests."], "caution": "Some of these results are doubtful; see the notes after them.", "structure": {"cell": {"a": 6.975, "b": 9.291, "c": 7.516, "beta": 114.36}, "sites": [["Pb", "4e", 0, 0.3269, 0.25], ["Ga", "4e", 0, 0.6855, 0.25], ["Nb", "4a", 0, 0, 0], ["O", "4e", 0, 0.0615, 0.25], ["O", "8f", 0.0953, 0.2008, 0.6015], ["O", "8f", 0.2044, 0.4377, 0.9115]], "relaxed_in": "r²SCAN", "starting_structure": "a calculated one from the Alexandria database"}, "values": {"sites": {"Pb": {"Vzz_1e21_V_per_m2": 22.1, "asymmetry": 0.28}, "Ga": {"Vzz_1e21_V_per_m2": -1.45, "asymmetry": 0.93, "Vzz_axis": "along b", "isotope": "69Ga", "quadrupole_coupling_size_MHz": 5.99, "highest_NQR_line_MHz": 3.4}, "Nb": {"Vzz_1e21_V_per_m2": 5.61, "asymmetry": 0.41, "isotope": "93Nb", "quadrupole_coupling_size_MHz": 43.4, "highest_NQR_line_MHz": 7.14}, "O1": {"Vzz_1e21_V_per_m2": -2.36, "asymmetry": 0.77, "isotope": "17O", "quadrupole_coupling_size_MHz": 1.46, "highest_NQR_line_MHz": 0.402}, "O2": {"Vzz_1e21_V_per_m2": 4.85, "asymmetry": 0.21, "isotope": "17O", "quadrupole_coupling_size_MHz": 3.0, "highest_NQR_line_MHz": 0.892}, "O3": {"Vzz_1e21_V_per_m2": 5.04, "asymmetry": 0.4, "isotope": "17O", "quadrupole_coupling_size_MHz": 3.12, "highest_NQR_line_MHz": 0.909}}}, "ground_state": {"method": "r²SCAN", "program": "dft", "energy_above_hull_meV_per_atom": 24, "magnetic_order": "none"}, "notes_on_the_results": {"notes": ["By Löwdin's projections, Ga's p orbital along the axis of Vzz holds 0.44 electrons, and the two across it 0.43 each on average. These counts move charge from anions to cations, so they compare only between sites with like neighbours, and to about 0.03 electron. In our tests an imbalance of under 0.2 electron followed the gradient poorly.", "Where the asymmetry is near 1, Vzz's sign and axis say little."]}, "run_times": {"this_property": ["r²SCAN single point with electric field gradients (16 atoms, 175 k-points): 11 s on 16 vCPUs (Intel Xeon).", "r²SCAN single point (16 atoms, 175 k-points): 11 s on 16 vCPUs (Intel Xeon).", "Together these used 5.9 vCPU-minutes."]}}